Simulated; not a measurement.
{"formula": "Nb3Al", "space_group": "Pm-3n", "property": "relaxed structure and ground state", "method": {"name": "r²SCAN", "program": "ABINIT 10.8.3", "in_general": "The crystal is relaxed with density functional theory in ABINIT, a plane-wave PAW code, using r²SCAN, a meta-GGA functional, with spin. DFT starts from a learned potential's guess (PET-MAD or PET-OMat) where that lies near the starting structure, and from the starting structure too where the guess goes far. A few collinear magnetic orders are tried wherever a moment survives, and the relaxation keeps the starting symmetry unless such an order lowers it. All this is at 0 K, for perfectly ordered crystals, without zero-point energy, spin–orbit coupling, a Hubbard U or long-range dispersion forces. ABINIT's PAW files are the JTH set, which was made with PBE."}, "structure": {"cell": {"a": 5.182}, "sites": [["Nb", "6c", 0.25, 0, 0.5], ["Al", "2a", 0, 0, 0]], "relaxed_in": "r²SCAN", "starting_structure": "a calculated one from the Materials Project", "before_relaxation": {"space_group": "Pm-3n", "cell": {"a": 5.207}, "sites": [["Nb", "6c", 0.25, 0, 0.5], ["Al", "2a", 0, 0, 0]]}}, "values": {"volume_Å3_per_atom": 17.39, "density_g_per_cm3": 7.3, "formation_energy_eV_per_atom": -0.226, "band_gap_eV": 0.0, "magnetic_order": "none"}, "notes_on_the_results": {"notes": ["Relaxed Nb₃Al: space group Pm-3n, 8 atoms in the primitive cell, 17.39 Å³ per atom, 7.30 g/cm³", "Neighbours: Nb has 10 Nb (2 at 2.59 and 8 at 3.17 Å) and 4 Al at 2.90 Å. Al has 12 Nb at 2.90 Å [icosahedron].", "Formation energy: −0.226 eV per atom, from bcc Nb (space group Im-3m) and fcc Al (space group Fm-3m).", "Magnetism: no moments. Weak ones appear on a coarse mesh of k-points, but not on the finest.", "Band gap (r²SCAN): none, so it is a metal. The density of states at the Fermi level, averaged over about 0.1 eV, is 1.66 per eV per atom."]}, "run_times": {"this_calculation": ["ABINIT, r²SCAN single point, 11 runs: from 64 s (8 atoms, 256 k-points, light settings) to 16 min (16 atoms, 128 k-points, spin-polarised, light settings) on 16 vCPUs (AMD EPYC), summing to 64 min.", "The learned potential PET-OMat, finite-difference Hessian to precondition DFT's relaxation, 2 runs (8 atoms): 9 to 11 s each on 4 vCPUs (AMD EPYC).", "ABINIT, r²SCAN relaxation, 2 runs (8 atoms, 128 k-points, spin-polarised, 3 steps): 6.3 to 7.1 min each on 16 vCPUs (AMD EPYC).", "ABINIT, r²SCAN single point with band energies (8 atoms, 500 k-points, bands at 48 k-points): 2.2 min on 16 vCPUs (AMD EPYC).", "Together these used 21 vCPU-hours."]}}